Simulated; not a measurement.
{"kind": "the pinning of a ferroelectric domain wall by a point defect", "material": "Hf₀.₅Zr₀.₅O₂ (ordered, in planes that alternate along c)", "phase": "the polar orthorhombic phase (Pca2₁), with its long axis a, its polar and spacer layers of oxygen stacked along b, and its polar axis c. Its non-polar parent is taken as the cubic fluorite", "condition": "on its own relaxed lattice", "wall": "180° wall on (010), with the tetragonal pattern kept and the polar layers in register", "domains": "B is A under the operation (−a,b,−c) about a cation's site of the cubic fluorite. The tetragonal pattern is the oxygen columns' alternating shift along a.", "route": "As the wall moves, each oxygen stays within its own tetrahedron of cations.", "defect": "Al in place of Hf paired with a vacancy of O, with a charge of +1", "site": "at (0, 0, 0) and (0.25, −0.25, 0.25) of the non-polar parent's cell. The oxygen's site has 3 cation neighbours in A and 3 in B", "method": "Plane-wave PAW DFT at 0 K, with no applied field and no zero-point energy, in our DFT code, whose builds are named with the runs below. The main method is r²SCAN+rVV10, on whose forces the structures were relaxed. The periodic cell has 216 sites and two walls, and is 45 Å long. Its vectors are held at the clean cell's, midway through a step. The defect repeats every 7.3 Å along the wall, one to 53 Å², and every energy is for that area. A uniform background balances its charge, with no correction. Its images make a charged sheet, whose field can attract a wall that is more polarisable than a domain. One wall was put at 4 places, 5.0 Å apart. At each, the defect began on its own site, wherever the switching had carried that, and its diffusion wasn't searched. Deep in a domain the defect lies 13.3 Å or more from either wall. Each time DFT relaxed it, the learned potential PET-MAD then relaxed 11 shaken copies, and DFT tried the lowest other forms that it found, and those from the wall's other places, if any. PET-MAD also relaxed up to 21 starts each time with one nearby oxygen moved by about 1 Å. DFT tried up to three low forms from those, and any like forms from the other places, short of a hop, which lowered none of the structures. Switching carries one part of the defect along, and a wall that leaves it behind wasn't calculated. A wall's stated distance leaves out any slide or lean of under a fifth of a step. At its lowest place, the host's moves and any empty site count from a clean cell whose wall lies only about there, which can shift them by 0.1 Å or more. A climbing elastic band joins each place to the next. It began on the clean wall's path, and on another too where PET-MAD found a lower one from other orders of the moving rows. The values in r²SCAN, PBEsol, LDA and HSE06 are single points on the main method's structures, stretched to each one's own lattice, which tend to agree better than separate relaxations would. At this wall the LDA can favour the form halfway through a step, where it usually has no point. So its barriers, which count from a band's ends, can lie far under its highest climbs, as they did by 21 to 69% in three alloys that are rich in Zr. Our DFT code's energies are on a shifted 2×2×1 k-mesh, at a cutoff of 540 eV (510 in HSE06). Its search for lower electronic states was on for each of those points, which were closed shells, without spin.", "numerical_checks": "For 55 cases in AlN, GaN and ZnO, a cell of 1.5 or 2 times the area, with longer columns, changed 54 bindings by 0.012 eV on average (7% of their mean size, and 0.15 eV at most, though some under 0.04 eV rose by half or more), and one by 0.22 eV, or 46% (GaN's N vacancy with a charge of +3, which took another form in the wider cell). But the barrier through the defect, less the clean wall's, fell in 46 of the 47 that have one, on average by about 100% of its mean size, and in nine enough to change its sign. For three defects in PbTiO₃, at 2.25 times the area, those two changes were 27% and 87%. For six at HfO₂'s Pbca wall, at twice the area, they were 7% and 104%, and for a charged vacancy the second changed sign. At another of HfO₂'s (010) walls three bindings fell by 8 to 38%, most for a charged vacancy that had held the wall partway through a step. So barriers, and such bindings, hold only for the cell that is named. Other walls of fluorites, and the niobates, hadn't been compared so. In 16 cases VASP's bindings on the same structures differed by 4% on average. Three times as many shaken copies changed none of 15 defects in AlN, HfO₂ and PbTiO₃ by over 1 meV, but shakes can miss a lower form altogether. Only fluorites can have had such starts, and the method says if they did. ", "series": ["The 180° wall on (010), with the tetragonal pattern kept and the polar layers in register, moving so that each oxygen stays within its own tetrahedron of cations, in Hf₀.₅Zr₀.₅O₂ (ordered, in planes that alternate along c), on its own relaxed lattice, with a defect at (0, 0, 0) and (0.25, −0.25, 0.25) of the non-polar parent's cell, in a supercell of 216 sites, changing the defect", "The 180° wall on (010), with the tetragonal pattern kept and the polar layers in register, moving so that each oxygen stays within its own tetrahedron of cations, with Al in place of a cation paired with a vacancy of O, with a charge of +1, at (0, 0, 0) and (0.25, −0.25, 0.25) of the non-polar parent's cell, in a supercell of 216 sites, changing the crystal"], "lab_check": "No measured wall energy, barrier or binding energy was found for HfO₂ or ZrO₂, so these values are unchecked. Of the first twelve 180° walls calculated in Hf₀.₅Zr₀.₅O₂, the main method's lowest is the one that is locally Pbca, which is the one that has been imaged (PMC8814215). That is a weak test, since earlier calculations agree. A preprint's line scans find more La at two of HfO₂'s walls than in the domains (arXiv:2603.15041), and our mark, set beforehand, was that La paired with a vacancy binds by over 0.05 eV at more than half of the walls. It does so at four of the six that were calculated, one of them by only 0.07 eV, and the other two give no binding, since the vacancy hops. That too is weak, as it tests only a sign, and our rule for telling a hop was settled after those runs.", "doubts": ["Some of these results are doubtful; see the notes after them."], "frame": "The wall lies in the xy plane, with the domain A above it and B below, and a step moves it upwards, so that B grows. From the non-polar parent, A's cations are shifted against its anions towards +x, and B's towards −x, and at a 90° wall both towards +z as well. A row is a line of atoms along x.", "meanings": "The binding energy is how far the lowest of the wall's places lies below the defect deep in the domain that it prefers. It's about zero or negative for a defect that repels the wall. It's counted from the named site, and another may be far lower even in a domain. The highest climb is the largest rise from any place to a later one as the wall passes, where steps beyond those calculated are taken to have the clean barrier.", "binding_energy_eV": {"r²SCAN+rVV10": 0.327, "r²SCAN": 0.283, "PBEsol": 0.284, "LDA": 0.33, "HSE06": 0.278}, "energy_deep_in_B_less_that_deep_in_A_eV": {"r²SCAN+rVV10": 0.647, "r²SCAN": 0.61, "PBEsol": 0.638, "LDA": 0.684, "HSE06": 0.571}, "clean_wall's_barrier_eV": {"r²SCAN+rVV10": 0.141, "r²SCAN": 0.158, "PBEsol": 0.127, "LDA": 0.08, "HSE06": 0.145}, "highest_climb_to_pass_the_defect_upwards_and_downwards_eV": {"r²SCAN+rVV10": [1.116, 0.468], "r²SCAN": [1.05, 0.44], "PBEsol": [1.049, 0.411], "LDA": [1.093, 0.409], "HSE06": [0.994, 0.423]}, "agreement": "The methods agree on the sign of the defect's binding energy to the wall, and span 16% of the largest value. The methods agree on the sign of the highest climb to pass the defect, in the harder direction, less the clean wall's barrier, and span 16% of the largest value.", "as_the_wall_passes": {"states": ["defect deep in A", "wall 8.3 Å below the pair's middle", "top of band 1", "wall 2.2 Å below the pair's middle", "defect deep in B"], "energies_eV": {"r²SCAN+rVV10": [0.0, -0.031, 0.042, -0.327, 0.647], "r²SCAN": [0.0, -0.028, 0.062, -0.283, 0.61], "PBEsol": [0.0, -0.022, 0.065, -0.284, 0.638], "LDA": [0.0, -0.026, 0.031, -0.33, 0.684], "HSE06": [0.0, -0.028, 0.056, -0.278, 0.571]}}, "in_r²SCAN+rVV10": {"clean_wall_energy_mJ_per_m2": 368, "single_domain": {"lattice_Å": {"a": 5.251, "b": 5.039, "c": 5.063}, "change_of_polarisation_as_the_wall_passes_by_Berry_phases_µC_per_cm2": 107.8}, "deep_in_A": {"Al in place of Hf": {"distances_to_the_nearest_counter_ions_Å": [1.82, 1.84, 1.86, 1.89, 2.25, 2.52, 2.97, 3.47], "Bader_charge": 2.59}, "a vacancy of O": {"distances_of_the_nearest_counter_ions_from_the_empty_site_Å": [2.22, 2.27, 2.36, 3.19]}, "from_the_first_part_to_the_second_Å": [0.74, 2.02, -0.97], "furthest_move_of_a_host_atom": "O, by 0.62 Å"}, "deep_in_B": {"Al in place of Hf": {"distances_to_the_nearest_counter_ions_Å": [1.83, 1.83, 1.84, 1.85, 2.43, 2.51, 2.75, 3.52], "Bader_charge": 2.59}, "a vacancy of O": {"distances_of_the_nearest_counter_ions_from_the_empty_site_Å": [2.16, 2.24, 2.42, 3.08]}, "from_the_first_part_to_the_second_Å": [1.8, 1.88, -1.66], "furthest_move_of_a_host_atom": "O, by 0.90 Å"}, "at_the_lowest_of_the_wall's_places": {"Al in place of Hf": {"distances_to_the_nearest_counter_ions_Å": [1.82, 1.84, 1.85, 1.86, 2.29, 2.71, 2.79, 3.55], "Bader_charge": 2.59}, "a vacancy of O": {"distances_of_the_nearest_counter_ions_from_the_empty_site_Å": [2.06, 2.17, 2.43, 2.66]}, "from_the_first_part_to_the_second_Å": [1.14, 1.79, -1.18], "furthest_move_of_a_host_atom": "O, by 0.70 Å"}}, "from_the_last_filled_level_to_the_first_empty_one_on_the_k-mesh_deep_in_A_deep_in_B_and_at_the_lowest_place_eV": {"about": "The charged sheet bends the bands across this cell, which can narrow these by 1 eV or more, and in a squat cell its images can widen them. So they're neither the crystal's gap nor a lone defect's level.", "r²SCAN+rVV10": [3.59, 3.75, 3.69], "HSE06": [4.64, 4.81, 4.74], "with_the_walls_and_no_defect": {"r²SCAN+rVV10": 4.5, "HSE06": 5.62}}, "structure_in_r²SCAN+rVV10": {"about": "The atoms within 3.9 Å of the first-named part of the defect at the lowest of the wall's places, in Å from it.", "atoms": ["Al 0.000 0.000 0.000", "O 1.174 1.176 0.742", "O 1.048 -0.964 -1.159", "O -0.988 0.982 -1.216", "O -1.289 -0.837 1.046", "O 1.219 -1.396 1.339", "O -1.520 -1.729 -1.423", "O -1.470 1.780 1.572", "Zr 2.290 0.194 2.475", "Hf -0.159 -2.236 2.584", "Zr -2.479 0.014 -2.408", "Zr 2.542 -0.108 -2.398", "Zr 2.415 -2.536 0.187", "O 0.532 -0.404 3.483", "Zr -2.529 -2.481 0.170", "Hf 0.019 -2.581 -2.501", "Zr -2.613 0.141 2.523", "O 1.188 1.138 -3.279", "Hf -0.091 2.704 -2.556", "Zr 2.534 2.770 0.170", "Zr -2.648 2.715 0.187", "O 3.600 1.034 -1.047"]}, "notes_on_the_results": {"doubts": ["Deep in B the defect shifted 2 of the rows beside it by over a third of a reversal.", "At 2 of its places the flat wall was no minimum, and all or part of it moved with no barrier.", "The wall rested on only one side of the defect, so no band passes it, and the highest climb is only an estimate from the clean barrier."]}, "run_times": ["r²SCAN+rVV10 relaxation of the unit cell in our DFT code, with starts or steps proposed by the learned potential PET-MAD, and its Berry phases (12 atoms): 55 s on 8 vCPUs (AMD EPYC).", "r²SCAN+rVV10 relaxations and elastic bands of a clean wall in our DFT code, with starts or steps proposed by the learned potential PET-MAD (108 atoms): 3,581 s on 8 vCPUs (AMD EPYC).", "r²SCAN+rVV10 single points in our DFT code, with a search for lower electronic states (108 atoms): 784 s on 8 vCPUs (AMD EPYC).", "r²SCAN+rVV10 relaxations and elastic bands of the clean wall in the defect's cell, in our DFT code, with starts or steps proposed by the learned potential PET-MAD (216 atoms): 1,965 s on 32 vCPUs (AMD EPYC).", "r²SCAN+rVV10 relaxations of the defect with the wall at one place, in our DFT code, with starts or steps proposed by the learned potential PET-MAD, 6 runs (215 atoms): 403 to 644 s each on 16 vCPUs (AMD EPYC).", "r²SCAN+rVV10 relaxations in our DFT code, where the defect's forms at the wall's places differed, from each other's (215 atoms): 1,150 s on 16 vCPUs (AMD EPYC).", "a search by the learned potential PET-MAD for forms of the defect with one anion moved far, and r²SCAN+rVV10 relaxations in our DFT code of any low ones, 6 runs: 196 to 271 s each on 16 vCPUs (AMD EPYC, Intel Xeon).", "r²SCAN+rVV10 elastic bands of one step of the wall, in our DFT code, with starts or steps proposed by the learned potential PET-MAD (215 atoms): 1,618 s on 16 vCPUs (AMD EPYC).", "r²SCAN+rVV10 single points in our DFT code, with a search for lower electronic states, 2 runs (215 to 216 atoms): 1,004 to 1,308 s each on 16 vCPUs (AMD EPYC).", "r²SCAN relaxation of the unit cell in our DFT code, with starts or steps proposed by the learned potential PET-MAD, and its Berry phases (12 atoms): 61 s on 8 vCPUs (AMD EPYC).", "r²SCAN single points in our DFT code, with a search for lower electronic states, 2 runs (215 to 216 atoms): 987 to 1,620 s each on 16 vCPUs (AMD EPYC).", "PBEsol relaxation of the unit cell in our DFT code, with starts or steps proposed by the learned potential PET-MAD, and its Berry phases (12 atoms): 62 s on 8 vCPUs (AMD EPYC).", "PBEsol single points in our DFT code, with a search for lower electronic states, 2 runs (215 to 216 atoms): 320 to 329 s each on 16 vCPUs (AMD EPYC, Intel Xeon).", "LDA relaxation of the unit cell in our DFT code, with starts or steps proposed by the learned potential PET-MAD, and its Berry phases (12 atoms): 55 s on 8 vCPUs (AMD EPYC).", "LDA single points in our DFT code, with a search for lower electronic states, 2 runs (215 to 216 atoms): 239 to 250 s each on 16 vCPUs (AMD EPYC).", "HSE06 relaxation of the unit cell in our DFT code, with starts or steps proposed by the learned potential PET-MAD (12 atoms): 60 s on 8 vCPUs (AMD EPYC).", "HSE06 single points in our DFT code, with a search for lower electronic states, 2 runs (215 to 216 atoms): 136 to 147 s each on one H200."]}